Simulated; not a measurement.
{"formula": "CoO2", "space_group": "Cm", "property": "orbital make-up of the electronic states", "method": {"name": "r²SCAN+U+rVV10 (U = 2.3 eV on Co), with Löwdin's projections of the states", "program": "our DFT code", "known_error": "In our tests on eleven compounds of Cr to Ni, VASP's U, which acts on other orbitals than our DFT code's, gave the d states 1 to 9 points more of the valence edge, in one made the lowest empty state another band's, and moved the d states' centre up by up to 0.4 eV and the anion's p down by up to 0.6 in the five where those were compared, while another choice of orbitals often changes a share by 10 to 60% of itself."}, "notes": ["Our DFT code projects the states on free atoms' orbitals, made orthogonal by Löwdin's method, and our own script averages over energy, so counts and shares are approximate.", "A shell's centre is the mean energy of the middle 80% of its filled states, over all its element's atoms, and its marks are the means around their 10% and 90% points. Its count includes its share of the bonds, so a formally empty shell has one too.", "What a shell has below the lowest energy that is counted, as in the 2s bands of N, O and F, is left out, so its count can be short.", "Energies are from the valence-band top, and states are counted down to −12 eV. A shell may have gaps between its marks, so its centre is a mean and needn't be a level. Weight in a distant band can pull a mark far out, and the centre too.", "The U lowers the filled states of the shell that it acts on and raises the empty ones, so these figures depend on its size.", "The shares of the highest filled and the lowest empty state are means over any states that are degenerate with them. Those within 0.3 eV can differ, since a flatter band nearby can outweigh that state.", "The rest of the states lies in shells that aren't named, such as most elements' outer s, or in no orbital, as between the atoms. Most metals' empty p shells aren't projected on, so their neighbours' counts and shares take in part of that weight.", "The remaining notes are on the crystal's structure and ground state.", "In our tests on oxides, the gap in r²SCAN with a U missed measured ones by 0.5 eV on average, and was about as often too wide as too narrow.", "r²SCAN+U+rVV10 can choose the wrong magnetic order, or give one to a crystal that really has none.", "With a U, an order of the d orbitals can distort a crystal far more than it really does."], "caution": "The crystal's structure or ground state is in some doubt; see the notes after the results.", "structure": {"cell": {"a": 4.896, "b": 2.781, "c": 34.802, "beta": 92.8}, "sites": [["Co", "2a", 0, 0, 0], ["Co", "2a", 0.0874, 0, 0.25], ["Co", "2a", 0.1741, 0, 0.5], ["Co", "2a", 0.261, 0, 0.75], ["Co", "2a", 0.3702, 0, 0.125], ["Co", "2a", 0.5436, 0, 0.625], ["Co", "2a", 0.6305, 0, 0.875], ["Co", "2a", 0.8046, 0, 0.375], ["O", "2a", 0.0468, 0, 0.1518], ["O", "2a", 0.128, 0, 0.3482], ["O", "2a", 0.2202, 0, 0.6518], ["O", "2a", 0.3071, 0, 0.9018], ["O", "2a", 0.342, 0, 0.0268], ["O", "2a", 0.4294, 0, 0.2768], ["O", "2a", 0.4812, 0, 0.4018], ["O", "2a", 0.5161, 0, 0.5268], ["O", "2a", 0.6029, 0, 0.7768], ["O", "2a", 0.658, 0, 0.9732], ["O", "2a", 0.6937, 0, 0.0982], ["O", "2a", 0.7455, 0, 0.2232], ["O", "2a", 0.8321, 0, 0.4732], ["O", "2a", 0.867, 0, 0.5982], ["O", "2a", 0.919, 0, 0.7232], ["O", "2a", 0.9538, 0, 0.8482]], "relaxed_in": "r²SCAN+U+rVV10 (U = 2.3 eV on Co)", "starting_structure": "a calculated one from the Materials Project"}, "values": {"filled_shells": {"Co 3d": {"electrons_per_atom": 6.9, "centre_eV": -3.58, "lower_mark_eV": -6.0, "upper_mark_eV": -1.0}, "O 2p": {"electrons_per_atom": 4.8, "centre_eV": -3.05, "lower_mark_eV": -5.9, "upper_mark_eV": -0.7}}, "shares_within_0.3_eV_of_the_valence_band_top_percent": {"O 2p": 81, "Co 3d": 17, "the rest": 1}, "shares_within_0.3_eV_of_the_conduction_band_bottom_percent": {"Co 3d": 85, "O 2p": 13, "the rest": 2}, "shares_of_the_highest_filled_state_percent": {"O 2p": 92, "Co 3d": 7, "the rest": 1}, "shares_of_the_lowest_empty_state_percent": {"Co 3d": 93, "O 2p": 6, "the rest": 2}}, "ground_state": {"method": "r²SCAN+U+rVV10", "program": "our DFT code", "energy_above_hull_meV_per_atom": 200, "magnetic_order": "antiferromagnetic"}, "notes_on_the_results": {"notes": ["The remaining notes are on the crystal's structure and ground state.", "The crystal's structure is within 0.1 Å of space group R3m.", "The crystal's relaxation began in space group C2 with 24 atoms in the primitive cell, and didn't keep that symmetry.", "Another structure of this formula, one from our own calculations in space group Pnnm, lies 85 meV per atom below the crystal.", "Another structure of this formula, in space group C2/m, lies 52 meV per atom below the crystal.", "The electrons with a U may settle in several states, and this is the lowest that a search found in this cell."]}, "run_times": {"this_property": ["Our DFT code, r²SCAN+U+rVV10 single point with density of states (48 atoms, 135 k-points, 720-point k-mesh for the density of states, spin-polarised): 32 min on 16 vCPUs (Intel Xeon)."]}}